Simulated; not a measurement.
{"formula": "YSc5N6", "space_group": "C2/m", "property": "band gap", "method": {"name": "HSE06, without phonons or spin–orbit coupling, but for the values that name the coupling", "program": "dft"}, "notes": ["Coordinates of k are in the reciprocal axes of the conventional cell."], "values": {"band_gap_eV": 0.95, "gap_type": "indirect", "valence_top_at": "Γ", "conduction_bottom_at": "zone-boundary point k = (0, 1, 0)", "least_direct_gap_eV": 1.85, "least_direct_gap_at": "zone-boundary point k = (0.5, 0.5, −0.5)", "band_gap_with_spin_orbit_eV": 0.94}, "structure": {"cell": {"a": 5.6, "b": 9.701, "c": 5.595, "beta": 109.47}, "sites": [["Y", "2a", 0, 0, 0], ["Sc", "2d", 0, 0.5, 0.5], ["Sc", "4g", 0, 0.3337, 0], ["Sc", "4h", 0, 0.1689, 0.5], ["N", "4i", 0.2582, 0, 0.7446], ["N", "8j", 0.2435, 0.3284, 0.7453]], "relaxed_in": "r²SCAN", "starting_structure": "a calculated one from the Alexandria database"}, "ground_state": {"method": "r²SCAN", "program": "dft", "energy_above_hull_meV_per_atom": 39, "band_gap_eV": 0.38, "magnetic_order": "none"}, "notes_on_the_results": {"notes": ["The gap with spin–orbit coupling is HSE06's, less the 0.01 eV that the coupling takes from the gap in r²SCAN on this structure."], "on_the_method": {"known_error": "In our tests on 27 semiconductors to which it gave under 1 eV, HSE06 missed the measured gap by 0.2 eV on average."}}, "run_times": {"this_property": ["HSE06 single point with band energies (12 atoms, 5×5×5 k-mesh, bands at 2 k-points): 69 s on 16 vCPUs (AMD EPYC).", "r²SCAN+SOC single point with band energies (12 atoms, 5×5×5 k-mesh, with a search for the band edges): 74 s on 16 vCPUs (AMD EPYC).", "Together these used 38 vCPU-minutes.", "Of these, the runs added for a study of the band edges with spin–orbit coupling used 20 vCPU-minutes."]}}